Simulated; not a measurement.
{"formula": "La2CoRu", "space_group": "P2_1/m", "property": "magnetic moments under pressure", "method": {"name": "r²SCAN, from cells of slightly less and more volume with the shape and atoms relaxed, at 0 K", "program": "dft", "known_error": "In our tests of r²SCAN on three strongly magnetic metals, the net moment's fall with pressure was within 12% of the measured one in two of them, but three times too small in YFe₂, and in 29 crystals whose d ln m/d ln V was 1 or more, another meta-GGA found no magnetic order in half, and typically differed by a factor of two in the rest."}, "notes": ["The remaining notes are on the crystal's structure and ground state.", "r²SCAN puts the magnetic metals Cr, Fe and Co too low in energy beside many of their compounds, so one that has been made can seem unstable, most of all where that element is among its competing phases.", "r²SCAN can give a metal moments that are too large, or that the real one lacks, and can choose the wrong order."], "structure": {"cell": {"a": 6.213, "b": 4.085, "c": 8.548, "beta": 113.83}, "sites": [["La", "2e", 0.2044, 0.25, 0.4264], ["La", "2e", 0.7113, 0.25, 0.9331], ["Co", "2e", 0.6743, 0.25, 0.2765], ["Ru", "2e", 0.1608, 0.25, 0.7773]], "relaxed_in": "r²SCAN", "starting_structure": "a calculated one from the Alexandria database"}, "values": {"log_moment_slope_with_log_volume": 0.68, "hydrostatic_bulk_modulus_GPa": 42.9}, "ground_state": {"method": "r²SCAN", "program": "dft", "energy_above_hull_meV_per_atom": 165, "magnetic_order": "antiferromagnetic"}, "notes_on_the_results": {"notes": ["With 2% less and more volume (steps of 0.02 in ln V), and the shape and atoms relaxed, in the same magnetic order, the pressure changes by +0.92 and −0.80 GPa, which is a bulk modulus of 42.9 GPa. Each 1% of volume changes a by 0.64%, b by 0.17% and c by 0.39%, and the angles too.", "The integral of the spin density's size, which is 0.77 μB per atom, changes by −1.44% when squeezed and by +1.29% when stretched, so d ln m/d ln V is 0.68."]}, "run_times": {"this_property": ["r²SCAN relaxation in a fixed cell, 7 runs (16 atoms, 240 k-points, spin-polarised): from 2.3 min (2 steps) to 8.3 min (4 steps) on 16 vCPUs (Intel Xeon), summing to 35 min."]}}